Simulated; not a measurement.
{"title": "On bare hexagonal La₂O₃(0001), one La atom takes 1 OCH₃", "sort": "removal by an acid", "process": "A model of a step in thermal atomic layer etching. Materials and reagents are varied systematically, so this pair needn't be a known or workable etch.", "surface": "bare hexagonal La₂O₃(0001). The reacting atom is one of the top La atoms, chosen for its low coordination. It starts with 6 O as neighbours.", "notation": "Each energy is that of its equation's right side less the left, so it's negative where energy is released. What isn't in square brackets is a gas.", "series": [{"series": "On oxides, a metal atom takes 1 OCH₃", "what_changes": "the surface", "here": "bare hexagonal La₂O₃(0001)"}, {"series": "On bare hexagonal La₂O₃(0001), one La atom takes 1 of an anionic ligand", "what_changes": "the ligand", "here": "OCH₃"}, {"series": "On bare hexagonal La₂O₃(0001), one La atom takes one OCH₃ after another", "what_changes": "their number", "here": 1}], "method": {"slab": "The slab was cut from the bulk crystal, with 2 layers of five planes, of which the lowest is held. Its back is bare and relaxed. For this record DFT relaxed all but the 45 held atoms of the slab's 90 (La₃₆O₅₄), in a periodic cell of 11.79 by 11.79 Å at 120° (1.20 nm²) that is 30 Å high.", "dft": "Plane-wave PAW DFT in our DFT code, with a cutoff of 570 eV (around which the plane waves fade out), a 2×2 mesh of k-points shifted from Γ by 0.5 and 0.5 of a step, Gaussian smearing of 0.02 eV and a dipole correction. Each gas is one molecule in a box, at the same cutoff. Structures were converged on r²SCAN+rVV10's own forces, to 0.03 eV/Å unless a doubt says otherwise, by our optimiser, in which a learned potential only chooses the next point. Each energy is then a single point with a search for lower electronic states, magnetic ones included. The values in HSE06-D3(BJ), rev-vdW-DF2, RPBE and ωB97M-V are such single points on r²SCAN+rVV10's structures, and not those methods' own minima or saddles. RPBE has no dispersion term, so can put a state that dispersion binds, as it does a large adsorbed molecule, far too high.", "search": "Each changed surface was searched with the potential PET-MAD-S 1.6, learned from r²SCAN without spin, with D3(BJ) added, in 432 relaxations from random starts, short hot dynamics, ligands placed anew, hops of anions and hops of protons. Only forms in which every ligand is whole and bonded to the reacting atom, and no other metal atom has moved by over 1.6 Å, were counted. Those counts include a deeper search, from new starts and with more moves of anions, for the surface with 1 OCH₃ on its La atom and 1 H on its O atoms. Molecules' shapes and spins were searched with the learned potential OrbMol-v2. DFT relaxed the lowest one or few of each, and its own lowest is given. A lower form may exist."}, "known_errors": ["This sort missed our check against whether acetylacetone etches oxide powders continuously, a little or not at all, which tests only an order. Over 9 cases, the energy of an atom's whole removal from one flat face in r²SCAN+rVV10 put 7 of 20 like pairs (35%) in the measured order, where the mark was 75% and chance gives 50%. So these energies alone don't tell which oxides an acid etches. No other acid was tested. Split afterwards, 4 of 6 pairs of one valence were right, but only 3 of the other 14. The likely reason is that these energies lack the entropy of the gas that is used up, and so favour a metal that takes more ligands.", "A search with twice the effort and another seed led DFT to a form of one of the changed surfaces over 0.1 eV lower in 11 of 46 repeated cases (by up to 1.33 eV). Those repeats were made without any deeper search. On halides, slabs with 1.5 to 2.1 times the atoms changed 12 cases' energies by 0.076 eV on average (2.1% of their mean size), and by at most 0.22. VASP, on the same structures and where it found the same total moments, changed 26 cases' energies by 0.035 eV on average (1.3% of their mean size), and by at most 0.18. A finer k-mesh changed 24 cases' energies by 0.007 eV on average (0.2% of their mean size), and by at most 0.08.", "With two or more ligands on the atom, one search alone can miss a far lower form. ", "Molecules and crystals passed our check of the changes between like cases, against measured or tabulated enthalpies, which include the vibrations that these energies lack. r²SCAN+rVV10's mean errors, with their shares of the enthalpies' mean size, were 0.17 eV (5%) for 19 sublimations of halides, 0.10 eV (9%) for 13 gaseous dimers and adducts, 0.31 eV (33%) for 9 gas reactions that each exchange two to four F for Cl (half of it from InF₃ alone) and 0.33 eV (35%) for 4 reactions that form gaseous acetylacetonates. In the first two groups its values mostly lie above the enthalpies. On r²SCAN+rVV10's structures the four shares were 4, 8, 50 and 52% in HSE06-D3(BJ); 11, 10, 39 and 46% in rev-vdW-DF2; 43, 42, 41 and 53% in RPBE; 4, 5, 35 and 24% in ωB97M-V.", "Energies are electronic ones, extrapolated to no smearing, with no zero-point, thermal or entropy terms and no spin–orbit coupling. They hold for this slab and coverage, and the slab's size wasn't varied for this case.", "These are differences between minima. No barrier was calculated, nor any decomposition of the ligands, and each gas is the one written molecule, though some would condense or form larger ones."], "values": [{"quantity": "energy to take up the last ligand from its acid", "definition": "[the starting surface] + CH₃OH → [the surface with 1 OCH₃ on its La atom and 1 H on its O atoms]", "eV": {"r²SCAN+rVV10": -1.05, "HSE06-D3(BJ)": -1.11, "rev-vdW-DF2": -0.89, "RPBE": -0.3, "ωB97M-V": -1.02}, "agreement": "The 4 methods with dispersion agree on the sign, and span 0.22 eV, or 21% of r²SCAN+rVV10's value. RPBE, without dispersion, has the same sign as r²SCAN+rVV10."}], "states": {"about": "All of these are r²SCAN+rVV10's, unless a key names another method. An atom's number is its place in the cell, and a bonded neighbour is any atom within about 1.3 times the sum of the covalent radii. A slab's gap and edges are those of the whole thin slab at its k-points, surface states and underside included, so they aren't the material's own. Those points omit Γ, so they can overstate even the slab's gap, and serve only to compare states. The dipole is the whole cell's, and is positive where its positive end is on top. Numbers differ from state to state. Positions are those of the reacting atom, its ligands and their bonded neighbours, or of the atoms around a vacancy, with the vacuum along +z.", "each": [{"state": "the starting surface", "formula": "La₃₆O₅₄", "bonded_neighbours_Å": {"La78": "O87 2.35, O90 2.35, O86 2.35, O69 2.72, O70 2.72, O72 2.72"}, "bonds_that_tie_it_to_the_surface_Å": {"La78": [2.35, 2.35, 2.35, 2.72, 2.72, 2.72]}, "bader_charges_e": {"La78": 2.09}, "gap_eV": {"r²SCAN+rVV10": 4.45, "HSE06-D3(BJ)": 5.39}, "band_edges_from_the_vacuum_eV": {"r²SCAN+rVV10": {"highest_filled": -5.74, "lowest_empty": -1.29}, "HSE06-D3(BJ)": {"highest_filled": -6.37, "lowest_empty": -0.98}}, "dipole_e_Å": 0.01, "positions_Å": "O69 0.00 6.80 14.16; O70 1.96 10.20 14.16; O72 3.92 6.80 14.16; La78 1.96 7.94 15.67; O86 1.96 5.67 16.27; O87 0.00 9.07 16.27; O90 3.92 9.07 16.27"}, {"state": "the surface with 1 OCH₃ on its La atom and 1 H on its O atoms", "formula": "La₃₆CH₄O₅₅", "other_starts_relaxed_by_dft_lie_higher_by_eV": [0.02, 0.02, 0.02], "bonded_neighbours_Å": {"La78": "O86 2.30, O90 2.35, O92 2.47, O87 2.61, O72 2.65, O69 2.70, O70 3.05", "H91": "O87 0.96"}, "bonds_that_tie_it_to_the_surface_Å": {"La78": [2.3, 2.35, 2.61, 2.65, 2.7, 3.05]}, "ligands'_bonds_to_metal_atoms_Å": ["OCH₃: O92–La78 2.47, O92–La81 2.50"], "rise_from_its_starting_place_Å": 0.07, "bader_charges_e": {"La78": 2.12, "O92": -1.25, "sum over the ligands": -0.76}, "gap_eV": {"r²SCAN+rVV10": 4.22, "HSE06-D3(BJ)": 5.0}, "band_edges_from_the_vacuum_eV": {"r²SCAN+rVV10": {"highest_filled": -5.39, "lowest_empty": -1.17}, "HSE06-D3(BJ)": {"highest_filled": -6.03, "lowest_empty": -1.02}}, "dipole_e_Å": 0.15, "positions_Å": "O69 0.00 6.91 14.28; O70 1.59 10.36 14.17; O72 3.85 6.55 14.19; La78 2.10 7.79 15.73; La81 5.85 7.86 15.79; O86 1.87 5.58 16.32; O87 0.05 9.04 16.76; O90 3.94 9.19 15.32; H91 0.01 9.04 17.72; O92 3.94 7.40 17.33; C93 3.95 6.57 18.46; H94 4.05 7.16 19.39; H95 3.02 5.99 18.55; H96 4.79 5.87 18.44"}, {"state": "CH₃OH", "formula": "CH₄O", "bonded_neighbours_Å": {"H1": "O2 0.96"}, "bader_charges_e": {"H1": 0.56, "O2": -1.11}}]}, "run_times": ["r²SCAN+rVV10 relaxation in our DFT code, with the learned potential PET-MAD choosing the steps, 5 runs (90 to 96 atoms): 78 to 581 s each on 16 vCPUs (AMD EPYC, Intel Xeon).", "r²SCAN+rVV10 single point in our DFT code, with a search for lower electronic states, 5 runs (90 to 96 atoms): 175 to 652 s each on 16 vCPUs (AMD EPYC, Intel Xeon).", "search for low forms with the learned potential PET-MAD and D3(BJ), 4 runs (92 to 96 atoms): 819 to 3,362 s each on 16 vCPUs (AMD EPYC, Intel Xeon).", "search for low forms with the learned potential PET-MAD and D3(BJ) (90 atoms): 1,950 s on 32 vCPUs (AMD EPYC).", "rev-vdW-DF2 single point in our DFT code, with a search for lower electronic states, 2 runs (90 to 96 atoms): 117 to 245 s each on 16 vCPUs (AMD EPYC).", "RPBE single point in our DFT code, with a search for lower electronic states, 2 runs (90 to 96 atoms): 113 to 213 s each on 16 vCPUs (AMD EPYC).", "HSE06-D3(BJ) single point in our DFT code, with a search for lower electronic states (90 atoms): 36 s on one H200.", "ωB97M-V single point in our DFT code, with a search for lower electronic states (90 atoms): 90 s on one H200.", "a run of our DFT code that needed more memory, 2 runs (96 atoms): 655 to 1,532 s each on 16 vCPUs (AMD EPYC).", "HSE06-D3(BJ) single point in our DFT code, with a search for lower electronic states (96 atoms): 39 s on one H100.", "ωB97M-V single point in our DFT code, with a search for lower electronic states (96 atoms): 91 s on one H100.", "search for a molecule's low forms with the learned potential OrbMol-v2 (6 atoms): 9 s on 8 vCPUs (Intel Xeon).", "r²SCAN+rVV10 relaxation of a molecule in our DFT code, with the learned potential OrbMol-v2 choosing the steps (6 atoms): 14 s on 16 vCPUs (AMD EPYC).", "r²SCAN+rVV10 single point of a molecule in our DFT code, with a search for lower electronic states (6 atoms): 38 s on 8 vCPUs (AMD EPYC).", "rev-vdW-DF2 single point of a molecule in our DFT code, with a search for lower electronic states (6 atoms): 20 s on 8 vCPUs (AMD EPYC).", "RPBE single point of a molecule in our DFT code, with a search for lower electronic states (6 atoms): 15 s on 8 vCPUs (AMD EPYC).", "HSE06-D3(BJ) single point of a molecule in our DFT code, with a search for lower electronic states (6 atoms): 24 s on 8 vCPUs (AMD EPYC).", "ωB97M-V single point of a molecule in our DFT code, with a search for lower electronic states (6 atoms): 80 s on 8 vCPUs (AMD EPYC)."]}